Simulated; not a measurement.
{"formula": "C10H18CuN4O14P4", "space_group": "P-1", "property": "Bader charges", "method": {"name": "r²SCAN+rVV10, with Bader's analysis of the density", "program": "our DFT code", "known_error": "In our tests on over 100 crystals, our DFT code's and VASP's mean charges of an element differed by 0.01 e in the median, and by about 0.3 e at most, in perchlorates, where our DFT code's match a calculation with all the electrons."}, "notes": ["Sites are numbered by element in the order of the structure's list, and are given only where an element's atoms differ by 0.05 e or more.", "A Bader charge is not an oxidation state: in a salt it's usually smaller, and in an alloy it also counts how the atoms share the space.", "Our own script averages the atoms' charges, and gives any maximum of the density on a bond between two like atoms of a non-metal or metalloid to those atoms.", "The remaining notes are on the crystal's structure and ground state.", "r²SCAN binds monovalent Cu in oxides too weakly against divalent Cu and the metal, by about 0.1 eV for each Cu atom in our test against measurement. So it makes Cu₂O unstable against CuO and Cu, though the real one is stable.", "Without a U, the gap in r²SCAN+rVV10 of a compound with moments on an open d shell can be several times too narrow.", "r²SCAN+rVV10 can choose the wrong magnetic order, or give one to a crystal that really has none."], "caution": "The crystal's structure or ground state is in some doubt; see the notes after the results.", "structure": {"cell": {"a": 5.929, "b": 8.4, "c": 9.969, "alpha": 81.32, "beta": 79.11, "gamma": 82.5}, "sites": [["N", "2i", 0.0936, 0.628, 0.275], ["N", "2i", 0.227, 0.3791, 0.3236], ["H", "2i", 0.0059, 0.7308, 0.2295], ["H", "2i", 0.0499, 0.4489, 0.1517], ["H", "2i", 0.1923, 0.1751, 0.2398], ["H", "2i", 0.1981, 0.7252, 0.4376], ["H", "2i", 0.2406, 0.1398, 0.4132], ["H", "2i", 0.3644, 0.4018, 0.5029], ["H", "2i", 0.3957, 0.4438, 0.9213], ["H", "2i", 0.3931, 0.8441, 0.5473], ["H", "2i", 0.4662, 0.8398, 0.0952], ["Cu", "1a", 0, 0, 0], ["C", "2i", 0.1147, 0.4815, 0.2365], ["C", "2i", 0.1949, 0.6201, 0.3889], ["C", "2i", 0.2798, 0.4632, 0.4201], ["C", "2i", 0.2905, 0.2077, 0.3117], ["C", "2i", 0.4483, 0.8333, 0.7361], ["P", "2i", 0.3395, 0.7133, 0.9], ["P", "2i", 0.3998, 0.0526, 0.7498], ["O", "2i", 0.0954, 0.7838, 0.9524], ["O", "2i", 0.1542, 0.0954, 0.8254], ["O", "2i", 0.3143, 0.8034, 0.6405], ["O", "2i", 0.3274, 0.5411, 0.862], ["O", "2i", 0.4194, 0.9262, 0.1586], ["O", "2i", 0.4436, 0.1413, 0.6076], ["O", "2i", 0.4888, 0.2924, 0.0036]], "relaxed_in": "r²SCAN+rVV10", "starting_structure": "a measured one from the Crystallography Open Database"}, "values": {"mean_charges_e": {"N": -1.35, "H": 0.37, "Cu": 1.28, "C": 0.33, "P": 3.63, "O": -1.45}, "charges_of_unlike_sites_e": {"H1": 0.56, "H2": 0.21, "H3": 0.12, "H4": 0.15, "H5": 0.09, "H6": 0.17, "H7": 0.68, "H8": 0.64, "H9": 0.67, "C1": 1.1, "C2": 0.43, "C3": 0.39, "C4": 0.33, "C5": -0.62, "O1": -1.48, "O2": -1.47, "O3": -1.17, "O4": -1.48, "O5": -1.48, "O6": -1.53, "O7": -1.52}, "mean_basin_volumes_Å3": {"N": 12.3, "H": 3.7, "Cu": 11.8, "C": 9.0, "P": 3.5, "O": 16.9}}, "ground_state": {"method": "r²SCAN+rVV10", "program": "our DFT code", "energy_above_hull_meV_per_atom": 211, "magnetic_order": "ferromagnetic", "kind_of_order_is_decided_in_this_method": false}, "notes_on_the_results": {"notes": ["The basins leave out 2% of the cell, where the density is under 0.001 electrons per bohr³.", "The remaining notes are on the crystal's structure and ground state.", "The magnetic order is undecided, since the lowest states are too close to rank with confidence."]}, "run_times": {"this_property": ["Our DFT code, r²SCAN+rVV10 single point with Bader charges (51 atoms, 96 k-points, spin-polarised): 69 s on 16 vCPUs (AMD EPYC)."]}}